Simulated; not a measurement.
{"formula": "ZnCoPuO6", "space_group": "P-31c", "property": "relaxed structure and formation energy", "method": {"name": "r²SCAN+U (U = 2.3 eV on Co)", "program": "dft", "known_error": "On oxides and halides with a U in our tests, it missed measured formation enthalpies by 0.03 eV per atom and volumes by 1% on average."}, "notes": ["A learned potential took the relaxation's first steps, and DFT finished it. No distortion of lower symmetry was looked for, except any that an order of spins or orbitals brings, so the crystal may be unstable against one.", "The values with spin–orbit coupling rest on a further run, with no atom moved and the spins started along c. All the others leave it out. With Pa to Cm we haven't tested the coupling's effect on the formation energy against measurement, and it can differ much between functionals and between programs.", "The hull is built from a list of measured and predicted phases of these elements, in the same method. Most of those were relaxed by a learned potential and then loosely by DFT, which in a few left the potential's cell as it was.", "The energies of the metals with a U, and of O₂, F₂ and Cl₂, each have a shift that is fitted to measured formation enthalpies.", "The density takes Pu's mass number as 244.", "Our list of phases has no other structure of this formula, so none was compared.", "A partly filled 5f shell has several states in r²SCAN, and a calculation can end in one that is up to 0.1 eV per atom above the lowest, with another gap and another ranking of the magnetic orders.", "The moments on plutonium are the spins alone, without the orbital moment, which opposes the spin and is usually as large or larger. The real moments on plutonium, and their order, may be quite different, or they may vanish.", "Plutonium has no stable isotope, so this crystal is radioactive.", "With spin–orbit coupling a gap in r²SCAN+U is usually too narrow, so it needn't be nearer the real one than the gap without.", "r²SCAN+U can choose the wrong magnetic order, or give one to a crystal that really has none."], "caution": "Some of these results are doubtful; see the notes after them.", "structure": {"cell": {"a": 5.012, "c": 9.059}, "sites": [["Zn", "2b", 0, 0, 0], ["Co", "2c", "1/3", "2/3", 0.25], ["Pu", "2d", "2/3", "1/3", 0.25], ["O", "12i", 0.015, 0.3528, 0.1327]], "relaxed_in": "r²SCAN+U (U = 2.3 eV on Co)", "before_relaxation": {"source": "a calculated one from the Alexandria database", "space_group": "P-31c", "cell": {"a": 5.053, "c": 9.252}, "sites": [["Zn", "2b", 0, 0, 0], ["Co", "2c", "1/3", "2/3", 0.25], ["Pu", "2d", "2/3", "1/3", 0.25], ["O", "12i", 0.0147, 0.3535, 0.1333]]}}, "values": {"formation_energy_eV_per_atom": -1.853, "energy_above_hull_meV_per_atom": 123, "band_gap_eV": 1.25, "gap_is_direct": false, "least_direct_gap_eV": 1.27, "density_g_per_cm3": 7.83, "volume_Å3_per_atom": 10.95, "magnetic_order": "ferromagnetic", "kind_of_order_is_decided_in_this_method": false, "net_moment_μB_per_formula_unit": 1.0, "formation_energy_with_spin_orbit_eV_per_atom": -1.925, "band_gap_with_spin_orbit_eV": 0.93, "dimensions_of_bonding": 3, "is_polar": false, "nearest_neighbours_Å": {"Co–O": 1.91, "Pu–O": 2.0, "Zn–O": 2.11}, "neighbours": {"Zn": "6 O at 2.11 Å [ZnO₆ octahedron]", "Co": "6 O at 1.91 Å [CoO₆ octahedron]", "Pu": "6 O at 2.00 Å [PuO₆ octahedron, angles 82 to 94°]", "O": "1 Co at 1.91 Å, 1 Pu at 2.00 Å and 1 Zn at 2.11 Å"}, "shortest_distances_of_other_pairs_Å": {"Co–Pu": 2.89, "Zn–Co": 3.67, "Zn–Pu": 3.67}, "lowest_mixture_of_other_formulas": [{"formula": "ZnCo2O4", "space_group": "Fd-3m", "share_of_atoms": 0.389, "formation_energy_eV_per_atom": -1.439, "structure_is_from": "the Materials Project"}, {"formula": "PuO2", "space_group": "Fm-3m", "share_of_atoms": 0.333, "formation_energy_eV_per_atom": -3.679, "structure_is_from": "the Materials Project"}, {"formula": "O2", "share_of_atoms": 0.167}, {"formula": "ZnO", "space_group": "P6_3mc", "share_of_atoms": 0.111, "formation_energy_eV_per_atom": -1.71, "structure_is_from": "the Materials Project"}], "energy_above_that_mixture_meV_per_atom": 123}, "notes_on_the_results": {"notes": ["The lowest orders that were compared lie within 1 meV per magnetic atom of each other, so in this method the crystal would order only below about 10 K, if at all, unless other pairs of spins couple more strongly.", "Through its 6 O, Zn shares corners with 6 Co and 6 Pu. Through its 6 O, Co shares edges with 3 Pu, and corners with 6 Zn. Through its 6 O, Pu shares edges with 3 Co, and corners with 6 Zn.", "The formation energy is relative to hcp Zn, Co's fitted energy, distorted δ-Pu (not its usual form, antiferromagnetic in r²SCAN, unlike the real metal) and O₂'s fitted energy.", "The magnetic order is undecided, since the lowest states are too close to rank with confidence.", "The gap depends on the order: in r²SCAN+U and on the same k-points, another state, with opposed spins and no net moment, has a gap that is 0.07 eV wider.", "Occupations of the d shells' natural orbitals, out of 1 for each spin, with U = 2.3 eV on Co: Co, 0.98 × 2, 0.97, 0.35 × 2 in both spins.", "The band gap is indirect, from M to Γ. Both edges of the gap belong to the majority spin. The least direct gap within one spin lies at Γ. r²SCAN puts the filled 5f levels of plutonium too high and the empty ones too low, so the real gap may be much wider than r²SCAN's, as it was by 1.5 to 2 eV in our tests of three dioxides."]}, "run_times": {"relaxation_and_ground_state": ["The learned potential PET-OMat, first guess at the structure, which DFT may not use (18 atoms): 14 s on 4 vCPUs (AMD EPYC).", "r²SCAN+U single point, 22 runs (18 atoms): from 19 s (75 k-points, light settings) to 12 min (48 k-points, spin-polarised) on 4 vCPUs (Intel Xeon), summing to 60 min.", "r²SCAN+U single point, 21 runs (spin-polarised): from 17 s (18 atoms, 75 k-points, light settings) to 9.4 min (36 atoms, 96 k-points, light settings) on 16 vCPUs, summing to 32 min.", "r²SCAN+U search for the lowest filling of the orbitals, 2 runs (18 atoms, spin-polarised, light settings): 7.2 min (18 k-points) and 15 min (12 k-points) on 4 vCPUs (Intel Xeon).", "r²SCAN+U relaxation, 3 runs (18 atoms, spin-polarised): from 48 s (75 k-points, 5 steps) to 3.7 min (48 k-points, 9 steps) on 16 vCPUs (Intel Xeon), summing to 8.1 min.", "r²SCAN+U single point with band energies, 2 runs (18 atoms, 256 k-points, spin-polarised): 32 s (bands at 22 k-points) and 63 s (bands at 51 k-points) on 16 vCPUs (Intel Xeon).", "r²SCAN+U single point with band energies (18 atoms, 48 k-points, bands at 11 k-points, spin-polarised): 63 s on 4 vCPUs (Intel Xeon).", "r²SCAN+U+SOC single point with band energies, 2 runs (18 atoms, 48 k-points): 42 s (bands at 11 k-points) and 2.4 min (with a search for the band edges over many further k-points) on 16 vCPUs.", "Together these used 18 vCPU-hours."]}}